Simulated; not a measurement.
{"material": "RuB₂ on AlSb(001)", "family": "metallic compounds on III–V and II–VI semiconductors", "design": {"semiconductor": "AlSb", "face": "(001)", "contact": "RuB2"}, "name": "RuB₂ on AlSb(001)", "semiconductor": "AlSb", "semiconductor_face": "(001)", "contact": "RuB2", "contact_structure": "relaxed from COD 1510818", "contact_space_group": "Pmmn", "spin": "none, so any magnetic order is left out", "terminating_element": null, "segregated_element": null, "method": "Periodic cells of alternating semiconductor and contact, each with two interfaces and its own orientation of the contact, which takes the strain. The learned potential PET-MAD chose each cell's endings and arrangement. Our DFT code then relaxed all but the semiconductor's middle in r²SCAN (PAW, 480 eV). A barrier joins r²SCAN's Fermi level to the bulk's HSE06 band edges through the electrostatic potential in that middle, with spin–orbit coupling in the valence edge. It and the interface energy are means of the cell's two interfaces. The interface energy is against the bulk semiconductor and the strained contact, whose strain energy is the learned potential's, at the chemical potentials given, which are in the middle of any range that is left free, and against the pure element for any added atoms. That with no reservoir has each cell at the potentials that favour it least, of those that the two crystals allow. A relaxation has settled once its forces are under 0.12 eV/Å and the next step promises under 0.03 eV, or once they are under 0.35 eV/Å and two steps have gained under 0.03 eV.", "check_against_measurements": {"summary": "This method failed its comparison with measurements on such contacts. Against 47 published barriers of cleanly laid contacts on III–V crystals, nearly all pure metals and two on an antimony-covered face, it was 0.30 eV off (root mean square), and 0.19 eV too low on average. The difference between two contacts on one crystal was 0.22 eV off, which is worse than the 0.17 eV of predicting none, though the difference between two semiconductors under one metal did beat that. These compounds, the ordered alloys and interface energies are unchecked. So these values are this method's, and aren't known to be a real contact's.", "properties": {}}, "notes": ["every interface is clean and at 0 K; the search lets the outer 3 to 4 Å of each crystal mix, which for a reactive metal can take up most or all of the contact, as that may be only 11 Å thick", "the search is short and can miss the lowest arrangement, and the barriers have no image lowering or band bending", "the k-mesh is shifted to leave out the zone's centre, so states at a band's very edge aren't sampled; a negative barrier means that the Fermi level lies in the band, and its size is rough", "VASP supplied the band edges' small steps from the k-mesh to the true extrema, and the spin–orbit shift"], "electron_barrier_eV": 0.92, "hole_barrier_eV": 0.65, "hse06_band_gap_eV": 1.57, "interface_energy_J_per_m2": 1.13, "interface_energy_with_no_reservoir_J_per_m2": 1.56, "values_are": "means over the cells", "cells_without_a_result": 0, "barrier_standard_error_eV": 0.07, "barrier_standard_error_is": "from the 0.14 eV by which such a contact's cells usually scatter", "chemical_potentials_against_the_elements_eV": {"Al": -0.27, "Sb": -0.27, "Ru": -0.47, "B": -0.23}, "cells": [{"contact_face": "(010)", "contact_strains_percent": [2.2, -3.2], "area_angstrom2": 114.6, "formula": "Al57B120Ru70Sb49", "electron_barrier_eV": 0.91, "hole_barrier_eV": 0.66, "interface_energy_J_per_m2": 1.14, "k_mesh": [4, 2, 1], "largest_force_eV_per_angstrom": 0.102, "relaxation_settled": true, "thickest_mixed_layer_angstrom": 0.0, "contact_atoms": 190, "contact_atoms_over_3.6_angstrom_from_the_semiconductors": 119, "structure_from_the_learned_potential": {"lattice_angstrom": [[4.37, 8.74, 0.0], [-8.74, 8.74, 0.0], [4.9, 1.488, 40.705]], "species": ["B", "B", "B", "B", "B", "B", "B", "B", "B", "B", "Ru", "Ru", "Ru", "Ru", "Ru", "Ru", "Ru", "Ru", "Ru", "Ru", "B", "B", "B", "B", "B", "B", "B", "B", "B", "B", "B", "B", "B", "B", "B", "B", "B", "B", "B", "B", "Ru", "Ru", "Ru", "Ru", "Ru", "Ru", "Ru", "Ru", "Ru", "Ru", "Al", "Al", "Al", "Al", "Al", "Al", "Al", "Sb", "Sb", "Sb", "Sb", "Sb", "Sb", "Sb", "Al", "Al", "Al", "Al", "Al", "Al", "Sb", "Sb", "Sb", "Sb", "Sb", "Sb", "Al", "Al", "Al", "Al", "Al", "Al", "Sb", "Sb", "Sb", "Sb", "Sb", "Sb", "Al", "Al", "Al", "Al", "Al", "Al", "Sb", "Sb", "Sb", "Sb", "Sb", "Sb", "Al", "Al", "Al", "Al", "Al", "Al", "Sb", "Sb", "Sb", "Sb", "Sb", "Sb", "Al", "Al", "Al", "Al", "Al", "Al", "Sb", "Sb", "Sb", "Sb", "Sb", "Sb", "Al", "Al", "Al", "Al", "Al", "Al", "Sb", "Sb", "Sb", "Sb", "Sb", "Sb", "Al", "Al", "Al", "Al", "Al", "Al", "Sb", "Sb", "Sb", "Sb", "Sb", "Sb", "Al", "Al", "Al", "Al", "Al", "Al", "Al", "Al", "Ru", "Ru", "Ru", "Ru", "Ru", "Ru", "Ru", "Ru", "Ru", "Ru", "B", "B", "B", "B", "B", "B", "B", "B", "B", "B", "B", "B", "B", "B", "B", "B", "B", "B", "B", "B", "Ru", "Ru", "Ru", "Ru", "Ru", "Ru", "Ru", "Ru", "Ru", "Ru", "B", "B", "B", "B", "B", "B", "B", "B", "B", "B", "B", "B", "B", "B", "B", "B", "B", "B", "B", "B", "Ru", "Ru", "Ru", "Ru", "Ru", "Ru", "Ru", "Ru", "Ru", "Ru", "B", "B", "B", "B", "B", "B", "B", "B", "B", "B", "B", "B", "B", "B", "B", "B", "B", "B", "B", "B", "Ru", "Ru", "Ru", "Ru", "Ru", "Ru", "Ru", "Ru", "Ru", "Ru", "B", "B", "B", "B", "B", "B", "B", "B", "B", "B", "B", "B", "B", "B", "B", "B", "B", "B", "B", "B", "Ru", "Ru", "Ru", "Ru", "Ru", "Ru", "Ru", "Ru", "Ru", "Ru", "B", "B", "B", "B", "B", "B", "B", "B", "B", "B"], "cartesian_positions_angstrom": [[-4.422, 17.331, -15.855], [-5.302, 10.344, -15.852], [-1.807, 12.095, -15.848], [0.815, 6.843, -15.845], [-0.491, 9.468, -15.847], [-3.985, 7.723, -15.842], [-1.368, 2.484, -15.84], [-2.681, 5.107, -15.837], [-3.111, 14.714, -15.834], [-6.618, 12.972, -15.823], [1.301, 10.369, -14.942], [-6.995, 9.484, -14.936], [2.618, 7.729, -14.939], [-3.51, 11.247, -14.927], [-2.188, 8.609, -14.918], [-0.017, 13.002, -14.916], [-4.818, 13.869, -14.914], [-0.886, 5.998, -14.909], [-5.688, 6.868, -14.909], [0.413, 3.392, -14.902], [0.85, 6.831, -13.975], [-3.972, 7.73, -13.96], [-5.295, 10.359, -13.953], [-4.416, 17.333, -13.96], [-1.803, 12.099, -13.956], [-3.108, 14.739, -13.937], [-2.672, 5.12, -13.935], [-0.489, 9.449, -13.935], [-1.381, 2.486, -13.913], [-6.622, 12.972, -13.895], [-2.077, 10.284, -13.55], [-5.597, 8.575, -13.535], [2.72, 9.431, -13.535], [-4.28, 5.94, -13.534], [-4.727, 15.577, -13.529], [-6.905, 11.2, -13.52], [-0.79, 7.701, -13.521], [-2.952, 3.307, -13.521], [-3.4, 12.925, -13.506], [0.522, 5.044, -13.48], [0.109, 1.558, -12.75], [1.016, 8.551, -12.739], [-0.32, 11.179, -12.731], [-3.862, 9.437, -12.666], [-5.155, 12.091, -12.638], [-2.573, 6.811, -12.606], [-1.259, 4.225, -12.6], [2.301, 5.92, -12.607], [-7.393, 7.694, -12.587], [-1.666, 13.803, -12.582], [0.01, 6.479, -11.762], [-4.951, 7.285, -11.681], [-3.708, 4.513, -11.68], [-4.027, 14.308, -11.646], [-2.652, 11.387, -11.626], [-6.235, 10.141, -11.596], [3.328, 8.269, -11.421], [0.786, 10.035, -10.605], [-0.899, 2.437, -10.545], [-6.358, 13.077, -10.349], [-2.557, 8.66, -10.308], [-1.829, 5.472, -10.014], [-2.144, 13.181, -9.836], [-6.671, 8.361, -9.782], [4.001, 8.624, -8.732], [0.212, 4.167, -8.564], [-4.177, 4.4, -8.566], [-0.33, 8.812, -8.519], [-4.45, 13.229, -8.458], [-4.409, 8.657, -8.413], [0.003, 2.033, -6.961], [0.049, 6.527, -7.046], [-0.01, 10.967, -6.954], [-4.345, 6.498, -6.903], [-4.38, 10.946, -7.005], [-4.419, 15.362, -6.919], [-6.555, 6.555, -5.408], [-6.555, 10.925, -5.408], [2.185, 6.555, -5.408], [-2.185, 2.185, -5.408], [-2.185, 6.555, -5.408], [-2.185, 10.925, -5.408], [-6.555, 8.74, -3.863], [2.185, 4.37, -3.863], [2.185, 8.74, -3.863], [-2.185, 4.37, -3.863], [-2.185, 8.74, -3.863], [-2.185, 13.11, -3.863], [-4.37, 4.37, -2.318], [-4.37, 8.74, -2.318], [-4.37, 13.11, -2.318], [0.0, 0.0, -2.318], [0.0, 4.37, -2.318], [0.0, 8.74, -2.318], [-4.37, 6.555, -0.772], [-4.37, 10.925, -0.772], [-4.37, 15.295, -0.772], [0.0, 2.185, -0.772], [0.0, 6.555, -0.772], [0.0, 10.925, -0.772], [-2.185, 2.185, 0.772], [-2.185, 6.555, 0.772], [-2.185, 10.925, 0.772], [-6.555, 6.555, 0.772], [-6.555, 10.925, 0.772], [2.185, 6.555, 0.772], [-2.185, 4.37, 2.318], [-2.185, 8.74, 2.318], [-2.185, 13.11, 2.318], [-6.555, 8.74, 2.318], [2.185, 4.37, 2.318], [2.185, 8.74, 2.318], [0.0, 0.0, 3.863], [0.0, 4.37, 3.863], [0.0, 8.74, 3.863], [-4.37, 4.37, 3.863], [-4.37, 8.74, 3.863], [-4.37, 13.11, 3.863], [0.0, 2.185, 5.408], [0.0, 6.555, 5.408], [0.0, 10.925, 5.408], [-4.37, 6.555, 5.408], [-4.37, 10.925, 5.408], [-4.37, 15.295, 5.408], [-6.542, 6.596, 6.962], [-6.571, 10.882, 6.955], [2.201, 6.604, 6.932], [-2.187, 2.137, 6.945], [-2.185, 6.608, 6.944], [-2.2, 10.881, 6.935], [2.151, 4.385, 8.398], [-2.18, 4.373, 8.404], [-2.107, 13.092, 8.41], [2.192, 8.732, 8.578], [-2.209, 8.751, 8.586], [-6.565, 8.745, 8.625], [-4.347, 13.082, 9.823], [-0.04, 4.527, 9.962], [0.071, 12.967, 10.002], [-0.01, 8.749, 10.139], [-4.383, 8.668, 10.227], [-0.014, 0.086, 10.221], [-3.566, 11.096, 11.46], [-5.084, 15.088, 11.422], [0.76, 2.501, 11.576], [0.745, 10.882, 11.545], [-5.105, 6.286, 11.583], [-0.705, 6.584, 11.54], [-6.033, 12.226, 13.221], [-3.213, 7.048, 13.231], [-3.897, 16.701, 13.235], [-4.832, 9.518, 13.269], [1.359, 6.282, 13.212], [-1.295, 11.354, 13.251], [-1.089, 1.701, 13.264], [-2.691, 14.012, 13.256], [-5.09, 14.397, 14.175], [-3.74, 11.778, 14.192], [0.215, 3.886, 14.218], [-5.976, 7.425, 14.25], [1.05, 10.908, 14.268], [-7.239, 10.042, 14.247], [-4.666, 4.842, 14.251], [-1.044, 6.523, 14.28], [2.42, 8.298, 14.355], [-2.463, 9.196, 14.335], [-2.846, 5.677, 15.074], [-1.576, 3.061, 15.075], [-0.687, 10.063, 15.117], [-5.48, 10.919, 15.124], [1.926, 4.788, 15.113], [0.639, 7.436, 15.141], [-3.322, 15.3, 15.14], [-1.984, 12.678, 15.145], [-4.165, 8.275, 15.152], [-0.226, 0.446, 15.174], [-1.259, 4.822, 15.453], [0.898, 9.216, 15.5], [-5.184, 12.709, 15.546], [-0.391, 11.867, 15.546], [0.042, 2.231, 15.547], [-1.691, 14.467, 15.554], [2.238, 6.572, 15.576], [-2.544, 7.452, 15.556], [-3.873, 10.083, 15.567], [-7.371, 8.341, 15.572], [-2.974, 3.997, 16.474], [-3.413, 13.61, 16.507], [-0.785, 8.355, 16.512], [-6.898, 11.846, 16.517], [-5.59, 9.229, 16.52], [0.525, 5.712, 16.532], [-4.273, 6.608, 16.522], [-4.718, 16.222, 16.543], [2.693, 10.132, 16.546], [-2.107, 11.009, 16.538], [-1.278, 4.836, 17.42], [0.907, 9.212, 17.441], [-5.2, 12.7, 17.439], [-1.705, 14.46, 17.441], [-0.392, 11.845, 17.442], [0.038, 2.222, 17.446], [2.225, 6.571, 17.453], [-2.576, 7.46, 17.448], [-3.893, 10.086, 17.452], [-7.386, 8.331, 17.46], [-3.301, 15.292, 17.914], [-5.49, 10.924, 17.911], [-0.247, 0.437, 17.912], [1.947, 4.791, 17.91], [-1.563, 3.071, 17.897], [0.631, 7.426, 17.899], [-2.863, 5.675, 17.893], [-0.684, 10.058, 17.899], [-4.174, 8.301, 17.907], [-1.996, 12.685, 17.911], [-5.97, 7.403, 18.84], [-3.786, 11.77, 18.841], [-7.288, 10.028, 18.84], [-5.097, 14.39, 18.84], [0.14, 3.913, 18.831], [2.328, 8.276, 18.835], [-1.166, 6.53, 18.827], [1.017, 10.904, 18.831], [-2.474, 9.149, 18.837], [-4.661, 4.784, 18.836], [-3.302, 15.292, 19.768], [-5.49, 10.923, 19.766], [-0.247, 0.436, 19.767], [1.94, 4.802, 19.766], [-1.558, 3.061, 19.759], [0.628, 7.428, 19.761], [-2.866, 5.68, 19.757], [-0.682, 10.056, 19.76], [-4.176, 8.302, 19.765], [-1.993, 12.675, 19.766], [-1.698, 14.458, 20.229], [-3.883, 10.087, 20.226], [-7.381, 8.34, 20.227], [-5.196, 12.708, 20.228], [0.045, 2.226, 20.222], [2.233, 6.592, 20.224], [-1.264, 4.847, 20.221], [0.921, 9.217, 20.219], [-2.572, 7.464, 20.222], [-0.391, 11.839, 20.224], [-3.403, 13.61, 21.158], [-5.586, 9.237, 21.155], [-4.714, 16.231, 21.154], [-6.9, 11.861, 21.155], [2.715, 10.114, 21.151], [0.529, 5.744, 21.153], [-2.967, 3.996, 21.151], [-0.78, 8.367, 21.148], [-4.275, 6.616, 21.153], [-2.092, 10.99, 21.155], [-1.701, 14.46, 22.087], [-3.884, 10.089, 22.083], [-7.382, 8.34, 22.083], [-5.199, 12.712, 22.085], [0.046, 2.223, 22.081], [2.232, 6.593, 22.083], [-1.265, 4.844, 22.08], [0.922, 9.215, 22.078], [-2.572, 7.464, 22.08], [-0.39, 11.84, 22.084], [-3.306, 15.295, 22.547], [-5.49, 10.925, 22.542], [-0.246, 0.436, 22.543], [1.936, 4.81, 22.544], [-1.558, 3.06, 22.542], [0.626, 7.431, 22.541], [-2.871, 5.681, 22.544], [-0.68, 10.051, 22.54], [-4.176, 8.3, 22.54], [-1.996, 12.676, 22.548], [-5.976, 7.405, 23.474], [-3.791, 11.778, 23.47], [-7.287, 10.028, 23.468], [-5.103, 14.397, 23.474], [0.142, 3.907, 23.469], [2.328, 8.28, 23.469], [-1.167, 6.528, 23.47], [1.019, 10.903, 23.468], [-2.474, 9.152, 23.467], [-4.669, 4.786, 23.477], [-3.309, 15.296, 24.406], [-5.485, 10.925, 24.4], [-0.245, 0.434, 24.403], [1.934, 4.816, 24.402], [-1.556, 3.057, 24.403], [0.626, 7.435, 24.398], [-2.87, 5.686, 24.401], [-0.675, 10.046, 24.398], [-4.169, 8.297, 24.392], [-2.002, 12.678, 24.41]]}, "structure_relaxed_in_r2scan": {"lattice_angstrom": [[4.37, 8.74, 0.0], [-8.74, 8.74, 0.0], [4.926, 1.51, 40.74]], "species": ["B", "B", "B", "B", "B", "B", "B", "B", "B", "B", "Ru", "Ru", "Ru", "Ru", "Ru", "Ru", "Ru", "Ru", "Ru", "Ru", "B", "B", "B", "B", "B", "B", "B", "B", "B", "B", "B", "B", "B", "B", "B", "B", "B", "B", "B", "B", "Ru", "Ru", "Ru", "Ru", "Ru", "Ru", "Ru", "Ru", "Ru", "Ru", "Al", "Al", "Al", "Al", "Al", "Al", "Al", "Sb", "Sb", "Sb", "Sb", "Sb", "Sb", "Sb", "Al", "Al", "Al", "Al", "Al", "Al", "Sb", "Sb", "Sb", "Sb", "Sb", "Sb", "Al", "Al", "Al", "Al", "Al", "Al", "Sb", "Sb", "Sb", "Sb", "Sb", "Sb", "Al", "Al", "Al", "Al", "Al", "Al", "Sb", "Sb", "Sb", "Sb", "Sb", "Sb", "Al", "Al", "Al", "Al", "Al", "Al", "Sb", "Sb", "Sb", "Sb", "Sb", "Sb", "Al", "Al", "Al", "Al", "Al", "Al", "Sb", "Sb", "Sb", "Sb", "Sb", "Sb", "Al", "Al", "Al", "Al", "Al", "Al", "Sb", "Sb", "Sb", "Sb", "Sb", "Sb", "Al", "Al", "Al", "Al", "Al", "Al", "Sb", "Sb", "Sb", "Sb", "Sb", "Sb", "Al", "Al", "Al", "Al", "Al", "Al", "Al", "Al", "Ru", "Ru", "Ru", "Ru", "Ru", "Ru", "Ru", "Ru", "Ru", "Ru", "B", "B", "B", "B", "B", "B", "B", "B", "B", "B", "B", "B", "B", "B", "B", "B", "B", "B", "B", "B", "Ru", "Ru", "Ru", "Ru", "Ru", "Ru", "Ru", "Ru", "Ru", "Ru", "B", "B", "B", "B", "B", "B", "B", "B", "B", "B", "B", "B", "B", "B", "B", "B", "B", "B", "B", "B", "Ru", "Ru", "Ru", "Ru", "Ru", "Ru", "Ru", "Ru", "Ru", "Ru", "B", "B", "B", "B", "B", "B", "B", "B", "B", "B", "B", "B", "B", "B", "B", "B", "B", "B", "B", "B", "Ru", "Ru", "Ru", "Ru", "Ru", "Ru", "Ru", "Ru", "Ru", "Ru", "B", "B", "B", "B", "B", "B", "B", "B", "B", "B", "B", "B", "B", "B", "B", "B", "B", "B", "B", "B", "Ru", "Ru", "Ru", "Ru", "Ru", "Ru", "Ru", "Ru", "Ru", "Ru", "B", "B", "B", "B", "B", "B", "B", "B", "B", "B"], "cartesian_positions_angstrom": [[-4.444, 17.32, -15.864], [-5.312, 10.336, -15.869], [-1.821, 12.08, -15.856], [0.797, 6.833, -15.855], [-0.508, 9.456, -15.86], [-4.013, 7.71, -15.862], [-1.381, 2.473, -15.835], [-2.698, 5.09, -15.846], [-3.134, 14.706, -15.842], [-6.635, 12.968, -15.83], [1.272, 10.36, -14.945], [-7.015, 9.475, -14.97], [2.597, 7.707, -14.944], [-3.533, 11.244, -14.94], [-2.226, 8.594, -14.954], [-0.034, 12.989, -14.922], [-4.829, 13.859, -14.913], [-0.906, 5.972, -14.925], [-5.714, 6.858, -14.923], [0.395, 3.392, -14.909], [0.824, 6.811, -13.959], [-4.016, 7.725, -13.954], [-5.321, 10.348, -13.954], [-4.438, 17.304, -13.973], [-1.821, 12.081, -13.939], [-3.125, 14.718, -13.917], [-2.695, 5.116, -13.93], [-0.525, 9.429, -13.953], [-1.404, 2.472, -13.886], [-6.64, 12.969, -13.905], [-2.104, 10.276, -13.568], [-5.646, 8.578, -13.538], [2.692, 9.421, -13.546], [-4.308, 5.931, -13.552], [-4.737, 15.562, -13.523], [-6.902, 11.193, -13.533], [-0.821, 7.682, -13.549], [-2.974, 3.288, -13.519], [-3.416, 12.908, -13.512], [0.512, 5.033, -13.468], [0.14, 1.514, -12.823], [0.974, 8.551, -12.74], [-0.341, 11.134, -12.729], [-3.887, 9.44, -12.693], [-5.15, 12.095, -12.653], [-2.603, 6.849, -12.619], [-1.278, 4.254, -12.577], [2.3, 5.916, -12.585], [-7.398, 7.676, -12.554], [-1.67, 13.786, -12.581], [-0.036, 6.451, -11.744], [-4.954, 7.267, -11.684], [-3.712, 4.507, -11.711], [-4.025, 14.276, -11.614], [-2.724, 11.414, -11.62], [-6.314, 10.187, -11.541], [3.285, 8.28, -11.43], [0.932, 10.054, -10.6], [-0.712, 2.442, -10.563], [-6.334, 13.067, -10.318], [-2.53, 8.602, -10.382], [-1.851, 5.304, -9.923], [-2.103, 13.169, -9.812], [-6.696, 8.303, -9.77], [3.971, 8.654, -8.728], [0.213, 4.181, -8.516], [-4.184, 4.41, -8.484], [-0.293, 8.806, -8.589], [-4.424, 13.208, -8.452], [-4.394, 8.656, -8.499], [0.006, 2.031, -6.943], [0.053, 6.556, -7.041], [-0.013, 10.931, -6.954], [-4.345, 6.543, -6.903], [-4.371, 10.918, -7.005], [-4.414, 15.362, -6.932], [-6.555, 6.555, -5.408], [-6.555, 10.925, -5.408], [2.185, 6.555, -5.408], [-2.185, 2.185, -5.408], [-2.185, 6.555, -5.408], [-2.185, 10.925, -5.408], [-6.555, 8.74, -3.863], [2.185, 4.37, -3.863], [2.185, 8.74, -3.863], [-2.185, 4.37, -3.863], [-2.185, 8.74, -3.863], [-2.185, 13.11, -3.863], [-4.37, 4.37, -2.318], [-4.37, 8.74, -2.318], [-4.37, 13.11, -2.318], [0.0, 0.0, -2.318], [0.0, 4.37, -2.318], [0.0, 8.74, -2.318], [-4.37, 6.555, -0.772], [-4.37, 10.925, -0.772], [-4.37, 15.295, -0.772], [0.0, 2.185, -0.772], [0.0, 6.555, -0.772], [0.0, 10.925, -0.772], [-2.185, 2.185, 0.772], [-2.185, 6.555, 0.772], [-2.185, 10.925, 0.772], [-6.555, 6.555, 0.772], [-6.555, 10.925, 0.772], [2.185, 6.555, 0.772], [-2.185, 4.37, 2.318], [-2.185, 8.74, 2.318], [-2.185, 13.11, 2.318], [-6.555, 8.74, 2.318], [2.185, 4.37, 2.318], [2.185, 8.74, 2.318], [0.0, 0.0, 3.863], [0.0, 4.37, 3.863], [0.0, 8.74, 3.863], [-4.37, 4.37, 3.863], [-4.37, 8.74, 3.863], [-4.37, 13.11, 3.863], [0.0, 2.185, 5.408], [0.0, 6.555, 5.408], [0.0, 10.925, 5.408], [-4.37, 6.555, 5.408], [-4.37, 10.925, 5.408], [-4.37, 15.295, 5.408], [-6.534, 6.545, 6.937], [-6.572, 10.902, 6.945], [2.196, 6.575, 6.94], [-2.191, 2.141, 6.949], [-2.176, 6.581, 6.952], [-2.198, 10.881, 6.943], [2.117, 4.376, 8.439], [-2.174, 4.358, 8.424], [-2.126, 13.078, 8.438], [2.186, 8.716, 8.556], [-2.181, 8.739, 8.567], [-6.528, 8.713, 8.516], [-4.374, 13.09, 9.865], [-0.059, 4.428, 10.06], [0.07, 12.992, 10.031], [0.01, 8.72, 10.174], [-4.383, 8.686, 10.16], [0.047, -0.004, 10.103], [-3.586, 11.065, 11.45], [-5.14, 15.137, 11.416], [0.795, 2.269, 11.491], [0.793, 10.898, 11.52], [-5.107, 6.361, 11.54], [-0.795, 6.544, 11.536], [-6.063, 12.229, 13.209], [-3.202, 7.064, 13.223], [-3.932, 16.727, 13.294], [-4.866, 9.536, 13.296], [1.321, 6.184, 13.211], [-1.267, 11.324, 13.224], [-1.11, 1.718, 13.215], [-2.682, 14.026, 13.237], [-5.078, 14.422, 14.186], [-3.736, 11.792, 14.198], [0.235, 3.923, 14.303], [-5.965, 7.441, 14.283], [1.071, 10.929, 14.31], [-7.246, 10.08, 14.233], [-4.673, 4.854, 14.267], [-1.04, 6.529, 14.302], [2.41, 8.309, 14.37], [-2.468, 9.208, 14.352], [-2.859, 5.67, 15.092], [-1.568, 3.074, 15.098], [-0.702, 10.066, 15.118], [-5.495, 10.93, 15.133], [1.922, 4.804, 15.155], [0.635, 7.448, 15.161], [-3.33, 15.304, 15.158], [-2.001, 12.678, 15.152], [-4.174, 8.278, 15.174], [-0.261, 0.465, 15.177], [-1.268, 4.833, 15.483], [0.889, 9.225, 15.505], [-5.193, 12.716, 15.542], [-0.402, 11.874, 15.551], [0.039, 2.234, 15.561], [-1.701, 14.47, 15.562], [2.231, 6.584, 15.576], [-2.558, 7.461, 15.559], [-3.884, 10.099, 15.575], [-7.384, 8.361, 15.565], [-2.973, 4.008, 16.515], [-3.413, 13.622, 16.532], [-0.791, 8.367, 16.535], [-6.888, 11.837, 16.547], [-5.591, 9.243, 16.543], [0.514, 5.747, 16.563], [-4.282, 6.614, 16.554], [-4.712, 16.215, 16.557], [2.685, 10.138, 16.563], [-2.12, 11.035, 16.565], [-1.275, 4.854, 17.45], [0.906, 9.23, 17.46], [-5.198, 12.711, 17.462], [-1.705, 14.468, 17.465], [-0.389, 11.856, 17.463], [0.035, 2.23, 17.465], [2.223, 6.591, 17.472], [-2.571, 7.469, 17.468], [-3.891, 10.092, 17.464], [-7.385, 8.345, 17.468], [-3.304, 15.302, 17.917], [-5.488, 10.93, 17.918], [-0.257, 0.445, 17.907], [1.939, 4.805, 17.909], [-1.568, 3.078, 17.901], [0.626, 7.438, 17.907], [-2.863, 5.683, 17.9], [-0.693, 10.066, 17.896], [-4.181, 8.308, 17.911], [-2.002, 12.693, 17.918], [-5.97, 7.412, 18.861], [-3.782, 11.776, 18.862], [-7.288, 10.043, 18.854], [-5.098, 14.405, 18.861], [0.141, 3.924, 18.851], [2.327, 8.295, 18.856], [-1.164, 6.541, 18.861], [1.015, 10.917, 18.857], [-2.476, 9.158, 18.86], [-4.661, 4.797, 18.856], [-3.307, 15.302, 19.791], [-5.493, 10.929, 19.791], [-0.248, 0.443, 19.785], [1.936, 4.81, 19.789], [-1.563, 3.07, 19.783], [0.626, 7.436, 19.786], [-2.872, 5.686, 19.787], [-0.691, 10.065, 19.782], [-4.181, 8.308, 19.788], [-1.996, 12.684, 19.791], [-1.7, 14.466, 20.238], [-3.883, 10.093, 20.238], [-7.383, 8.349, 20.234], [-5.201, 12.715, 20.236], [0.044, 2.233, 20.228], [2.23, 6.601, 20.233], [-1.266, 4.854, 20.234], [0.917, 9.228, 20.227], [-2.575, 7.47, 20.234], [-0.394, 11.847, 20.236], [-3.41, 13.614, 21.176], [-5.591, 9.239, 21.178], [-4.72, 16.234, 21.176], [-6.906, 11.86, 21.178], [2.707, 10.118, 21.167], [0.523, 5.746, 21.178], [-2.973, 4.002, 21.178], [-0.786, 8.369, 21.168], [-4.279, 6.618, 21.178], [-2.1, 10.997, 21.182], [-1.703, 14.468, 22.116], [-3.886, 10.098, 22.116], [-7.381, 8.347, 22.114], [-5.201, 12.72, 22.116], [0.043, 2.228, 22.11], [2.233, 6.596, 22.117], [-1.266, 4.854, 22.116], [0.923, 9.219, 22.108], [-2.572, 7.474, 22.116], [-0.391, 11.849, 22.118], [-3.309, 15.301, 22.564], [-5.497, 10.932, 22.565], [-0.25, 0.442, 22.557], [1.937, 4.813, 22.567], [-1.561, 3.066, 22.556], [0.626, 7.435, 22.56], [-2.872, 5.69, 22.566], [-0.682, 10.058, 22.552], [-4.176, 8.306, 22.562], [-2.001, 12.686, 22.571], [-5.972, 7.415, 23.492], [-3.79, 11.789, 23.483], [-7.285, 10.039, 23.485], [-5.098, 14.403, 23.498], [0.148, 3.916, 23.483], [2.333, 8.286, 23.495], [-1.163, 6.542, 23.496], [1.029, 10.906, 23.483], [-2.47, 9.165, 23.491], [-4.665, 4.801, 23.498], [-3.307, 15.305, 24.441], [-5.49, 10.934, 24.446], [-0.242, 0.438, 24.439], [1.934, 4.818, 24.449], [-1.558, 3.068, 24.439], [0.624, 7.435, 24.442], [-2.872, 5.697, 24.445], [-0.674, 10.056, 24.429], [-4.173, 8.303, 24.434], [-2.008, 12.694, 24.45]]}}, {"contact_face": "(010)", "contact_strains_percent": [2.7, -3.6], "area_angstrom2": 114.6, "formula": "Al56B100Ru62Sb48", "electron_barrier_eV": 0.96, "hole_barrier_eV": 0.61, "interface_energy_J_per_m2": 1.12, "rough_electron_barriers_at_the_semiconductors_upper_and_lower_faces_from_the_field_in_its_middle_eV": [1.09, 0.84], "k_mesh": [4, 2, 1], "largest_force_eV_per_angstrom": 0.077, "relaxation_settled": true, "thickest_mixed_layer_angstrom": 0.8, "contact_atoms": 162, "contact_atoms_over_3.6_angstrom_from_the_semiconductors": 93, "structure_from_the_learned_potential": {"lattice_angstrom": [[-8.74, 0.0, 0.0], [-4.37, -13.11, 0.0], [-0.997, 1.003, 38.126]], "species": ["B", "B", "B", "B", "B", "B", "B", "B", "B", "B", "Ru", "Ru", "Ru", "Ru", "Ru", "Ru", "Ru", "Ru", "Ru", "Ru", "B", "B", "B", "B", "B", "B", "B", "B", "B", "B", "B", "B", "B", "B", "B", "B", "B", "B", "B", "B", "Ru", "Ru", "Ru", "Ru", "Ru", "Ru", "Ru", "Ru", "Ru", "Ru", "Al", "Al", "Al", "Al", "Al", "Al", "Al", "Al", "Sb", "Sb", "Sb", "Sb", "Sb", "Sb", "Al", "Al", "Al", "Al", "Al", "Al", "Sb", "Sb", "Sb", "Sb", "Sb", "Sb", "Al", "Al", "Al", "Al", "Al", "Al", "Sb", "Sb", "Sb", "Sb", "Sb", "Sb", "Al", "Al", "Al", "Al", "Al", "Al", "Sb", "Sb", "Sb", "Sb", "Sb", "Sb", "Al", "Al", "Al", "Al", "Al", "Al", "Sb", "Sb", "Sb", "Sb", "Sb", "Sb", "Al", "Al", "Al", "Al", "Al", "Al", "Sb", "Sb", "Sb", "Sb", "Sb", "Sb", "Al", "Al", "Al", "Al", "Al", "Al", "Sb", "Sb", "Sb", "Sb", "Sb", "Sb", "Al", "Al", "Al", "Al", "Al", "Al", "Sb", "Sb", "Sb", "Sb", "Sb", "Sb", "Ru", "Ru", "Al", "Al", "Al", "Al", "Al", "Al", "Ru", "Ru", "Ru", "Ru", "Ru", "Ru", "Ru", "Ru", "Ru", "Ru", "B", "B", "B", "B", "B", "B", "B", "B", "B", "B", "B", "B", "B", "B", "B", "B", "B", "B", "B", "B", "Ru", "Ru", "Ru", "Ru", "Ru", "Ru", "Ru", "Ru", "Ru", "Ru", "B", "B", "B", "B", "B", "B", "B", "B", "B", "B", "B", "B", "B", "B", "B", "B", "B", "B", "B", "B", "Ru", "Ru", "Ru", "Ru", "Ru", "Ru", "Ru", "Ru", "Ru", "Ru", "B", "B", "B", "B", "B", "B", "B", "B", "B", "B", "B", "B", "B", "B", "B", "B", "B", "B", "B", "B", "Ru", "Ru", "Ru", "Ru", "Ru", "Ru", "Ru", "Ru", "Ru", "Ru", "B", "B", "B", "B", "B", "B", "B", "B", "B", "B"], "cartesian_positions_angstrom": [[-5.166, -9.743, -15.946], [-9.97, -8.427, -15.945], [-9.101, -11.051, -15.935], [-6.038, -7.112, -15.931], [-3.847, -0.558, -15.907], [-2.096, -5.801, -15.918], [-2.968, -3.182, -15.895], [-4.284, -12.358, -15.899], [-7.79, -1.875, -15.873], [-6.909, -4.495, -15.878], [-3.129, -9.059, -15.058], [-7.929, -7.742, -15.045], [-4.004, -6.433, -15.042], [-7.064, -10.38, -15.043], [-10.999, -11.683, -15.035], [-6.178, -12.994, -14.998], [-4.87, -3.817, -14.997], [-5.757, -1.188, -14.992], [-8.811, -5.124, -14.967], [-0.934, -2.5, -14.945], [-5.158, -9.746, -14.139], [-9.088, -11.032, -14.118], [-9.95, -8.42, -14.12], [-3.825, -0.531, -14.101], [-6.04, -7.085, -14.112], [-2.083, -5.818, -14.087], [-2.946, -3.181, -14.071], [-7.758, -1.866, -14.042], [-4.282, -12.366, -14.046], [-6.887, -4.502, -14.028], [-4.468, -2.214, -13.626], [-2.712, -7.508, -13.618], [-10.629, -10.052, -13.615], [-6.644, -8.779, -13.592], [-9.731, -12.681, -13.581], [-3.596, -4.894, -13.57], [-5.788, -11.431, -13.57], [-0.562, -0.848, -13.531], [-7.555, -6.148, -13.517], [-8.398, -3.614, -13.504], [-4.654, -8.113, -12.899], [-8.59, -9.422, -12.862], [-3.818, -10.717, -12.848], [-9.478, -6.862, -12.811], [-7.276, -0.253, -12.753], [-1.658, -4.195, -12.749], [-7.803, -12.055, -12.748], [-2.564, -1.551, -12.725], [-5.55, -5.5, -12.724], [-6.414, -2.901, -12.708], [-8.83, -2.205, -11.888], [-3.974, -3.517, -11.773], [-4.899, -0.882, -11.764], [-10.136, -11.086, -11.73], [-6.196, -10.237, -11.708], [-3.113, -6.441, -11.72], [-6.948, -7.371, -11.686], [-3.658, -9.244, -10.819], [-9.746, -8.386, -10.646], [-6.519, -4.406, -10.405], [-6.691, -13.08, -10.39], [-2.135, -4.681, -10.002], [-11.024, -12.818, -9.956], [-6.375, -8.754, -9.475], [-4.435, -4.276, -8.631], [-8.621, -4.41, -8.599], [-4.561, -13.05, -8.593], [-4.34, -0.103, -8.608], [-4.034, -8.698, -8.313], [-8.652, -8.768, -8.255], [-8.73, -6.497, -6.92], [-8.744, -2.178, -7.058], [-4.334, -6.431, -6.967], [-4.375, -2.194, -6.971], [-8.773, -11.05, -6.962], [-4.378, -10.95, -6.923], [-6.555, -10.925, -5.408], [-6.555, -6.555, -5.408], [-10.925, -10.925, -5.408], [-2.185, -6.555, -5.408], [-2.185, -2.185, -5.408], [-6.555, -2.185, -5.408], [-6.555, -8.74, -3.863], [-6.555, -4.37, -3.863], [-10.925, -8.74, -3.863], [-2.185, -4.37, -3.863], [-6.555, -13.11, -3.863], [-10.925, -13.11, -3.863], [0.0, 0.0, -2.318], [-4.37, -8.74, -2.318], [-4.37, 0.0, -2.318], [-8.74, -8.74, -2.318], [-8.74, -4.37, -2.318], [-4.37, -4.37, -2.318], [-4.37, -10.925, -0.772], [-4.37, -6.555, -0.772], [-8.74, -10.925, -0.772], [-8.74, -6.555, -0.772], [-8.74, -2.185, -0.772], [-4.37, -2.185, -0.772], [-6.555, -2.185, 0.772], [-10.925, -10.925, 0.772], [-2.185, -2.185, 0.772], [-6.555, -10.925, 0.772], [-6.555, -6.555, 0.772], [-10.925, -6.555, 0.772], [-10.925, -13.11, 2.318], [-10.925, -8.74, 2.318], [-6.555, -13.11, 2.318], [-6.555, -8.74, 2.318], [-6.555, -4.37, 2.318], [-2.185, -4.37, 2.318], [-4.37, -4.37, 3.863], [-4.37, 0.0, 3.863], [-8.74, -4.37, 3.863], [0.0, 0.0, 3.863], [-4.37, -8.74, 3.863], [-8.74, -8.74, 3.863], [-4.37, -2.185, 5.408], [-8.74, -10.925, 5.408], [-8.74, -2.185, 5.408], [-4.37, -10.925, 5.408], [-4.37, -6.555, 5.408], [-8.74, -6.555, 5.408], [-2.177, -6.499, 6.943], [-2.22, -2.087, 7.029], [-6.544, -6.543, 6.887], [-6.546, -2.218, 6.923], [-10.948, -10.964, 6.939], [-6.55, -11.111, 7.017], [-6.294, -8.769, 8.281], [-6.613, -4.405, 8.431], [-10.869, -8.729, 8.422], [-2.102, -4.318, 8.499], [-6.674, -0.054, 8.485], [-2.342, -0.043, 8.867], [-8.516, -8.56, 9.636], [-4.369, -4.318, 9.974], [-8.719, -0.676, 10.234], [-4.271, -8.812, 10.094], [-8.634, -3.973, 10.222], [-9.188, -12.884, 10.437], [-9.05, -6.537, 11.24], [-12.052, -11.174, 11.253], [-5.902, -2.378, 11.312], [-7.73, -10.416, 11.398], [-4.973, -6.531, 11.452], [-2.284, -3.001, 11.774], [-8.446, -2.358, 12.16], [-9.742, -11.445, 12.622], [-4.93, -12.913, 12.79], [-2.65, -6.006, 12.801], [-7.508, -4.802, 12.838], [-10.503, -8.873, 12.871], [-5.593, -9.966, 12.915], [-4.364, -0.811, 12.931], [-4.077, -8.058, 13.822], [-7.147, -11.959, 13.822], [-5.991, -2.809, 13.914], [-9.034, -6.769, 13.902], [-8.114, -9.454, 13.924], [-2.023, -1.552, 13.931], [-12.096, -10.765, 13.933], [-9.922, -4.133, 13.948], [-5.13, -5.484, 13.936], [-6.878, -0.266, 13.958], [-9.276, -12.55, 14.611], [-6.15, -8.675, 14.645], [-7.031, -6.133, 14.652], [-7.944, -3.41, 14.661], [-3.989, -2.219, 14.676], [-10.064, -10.171, 14.672], [-3.131, -4.789, 14.682], [-8.777, -0.934, 14.702], [-10.95, -7.41, 14.686], [-5.274, -11.391, 14.7], [-7.663, -7.794, 15.147], [-4.632, -3.851, 15.16], [-11.589, -9.113, 15.181], [-5.494, -1.201, 15.206], [-8.536, -5.149, 15.198], [-5.93, -13.02, 15.214], [-3.75, -6.476, 15.204], [-6.783, -10.405, 15.222], [-10.762, -11.77, 15.244], [-9.44, -2.544, 15.253], [-3.586, -0.598, 16.106], [-4.878, -9.767, 16.108], [-5.767, -7.144, 16.108], [-9.688, -8.467, 16.118], [-10.562, -5.831, 16.123], [-6.642, -4.525, 16.131], [-2.724, -3.222, 16.137], [-7.514, -1.903, 16.159], [-12.762, -12.407, 16.162], [-8.822, -11.09, 16.16], [-7.659, -7.785, 17.001], [-11.584, -9.098, 17.012], [-4.612, -3.845, 17.021], [-5.48, -1.217, 17.028], [-3.728, -6.471, 17.02], [-5.922, -13.032, 17.037], [-6.78, -10.403, 17.025], [-8.534, -5.148, 17.027], [-10.72, -11.728, 17.048], [-9.416, -2.54, 17.057], [-10.077, -10.046, 17.561], [-6.147, -8.727, 17.548], [-10.949, -7.424, 17.549], [-9.203, -12.673, 17.572], [-5.269, -11.351, 17.566], [-7.899, -3.489, 17.58], [-3.963, -2.168, 17.56], [-8.776, -0.868, 17.59], [-7.017, -6.112, 17.549], [-3.092, -4.796, 17.562], [-11.98, -10.679, 18.457], [-8.047, -9.363, 18.447], [-4.114, -8.056, 18.437], [-6.74, -0.193, 18.478], [-7.173, -11.987, 18.461], [-9.801, -4.122, 18.474], [-5.866, -2.806, 18.458], [-1.939, -1.498, 18.476], [-8.92, -6.743, 18.438], [-4.995, -5.428, 18.452], [-10.076, -10.046, 19.348], [-6.144, -8.734, 19.338], [-10.952, -7.418, 19.337], [-9.201, -12.672, 19.361], [-5.269, -11.361, 19.356], [-7.897, -3.48, 19.366], [-3.965, -2.173, 19.357], [-8.772, -0.869, 19.376], [-7.024, -6.104, 19.342], [-3.092, -4.792, 19.35], [-11.607, -9.093, 19.869], [-7.675, -7.781, 19.869], [-3.742, -6.471, 19.869], [-10.734, -11.72, 19.89], [-6.801, -10.407, 19.88], [-9.428, -2.541, 19.914], [-5.494, -1.234, 19.903], [-5.93, -13.029, 19.906], [-8.548, -5.16, 19.888], [-4.618, -3.846, 19.888], [-9.703, -8.462, 20.761], [-5.775, -7.152, 20.76], [-10.578, -5.838, 20.768], [-8.83, -11.085, 20.782], [-4.898, -9.778, 20.771], [-7.528, -1.908, 20.81], [-3.588, -0.598, 20.797], [-12.768, -12.4, 20.799], [-6.647, -4.526, 20.782], [-2.713, -3.216, 20.789], [-11.606, -9.1, 21.652], [-7.675, -7.786, 21.659], [-3.743, -6.47, 21.653], [-10.732, -11.728, 21.674], [-6.795, -10.424, 21.669], [-9.427, -2.538, 21.711], [-5.49, -1.232, 21.69], [-5.926, -13.035, 21.702], [-8.554, -5.147, 21.678], [-4.614, -3.841, 21.677]]}, "structure_relaxed_in_r2scan": {"lattice_angstrom": [[-8.74, 0.0, 0.0], [-4.37, -13.11, 0.0], [-0.972, 1.022, 38.135]], "species": ["B", "B", "B", "B", "B", "B", "B", "B", "B", "B", "Ru", "Ru", "Ru", "Ru", "Ru", "Ru", "Ru", "Ru", "Ru", "Ru", "B", "B", "B", "B", "B", "B", "B", "B", "B", "B", "B", "B", "B", "B", "B", "B", "B", "B", "B", "B", "Ru", "Ru", "Ru", "Ru", "Ru", "Ru", "Ru", "Ru", "Ru", "Ru", "Al", "Al", "Al", "Al", "Al", "Al", "Al", "Al", "Sb", "Sb", "Sb", "Sb", "Sb", "Sb", "Al", "Al", "Al", "Al", "Al", "Al", "Sb", "Sb", "Sb", "Sb", "Sb", "Sb", "Al", "Al", "Al", "Al", "Al", "Al", "Sb", "Sb", "Sb", "Sb", "Sb", "Sb", "Al", "Al", "Al", "Al", "Al", "Al", "Sb", "Sb", "Sb", "Sb", "Sb", "Sb", "Al", "Al", "Al", "Al", "Al", "Al", "Sb", "Sb", "Sb", "Sb", "Sb", "Sb", "Al", "Al", "Al", "Al", "Al", "Al", "Sb", "Sb", "Sb", "Sb", "Sb", "Sb", "Al", "Al", "Al", "Al", "Al", "Al", "Sb", "Sb", "Sb", "Sb", "Sb", "Sb", "Al", "Al", "Al", "Al", "Al", "Al", "Sb", "Sb", "Sb", "Sb", "Sb", "Sb", "Ru", "Ru", "Al", "Al", "Al", "Al", "Al", "Al", "Ru", "Ru", "Ru", "Ru", "Ru", "Ru", "Ru", "Ru", "Ru", "Ru", "B", "B", "B", "B", "B", "B", "B", "B", "B", "B", "B", "B", "B", "B", "B", "B", "B", "B", "B", "B", "Ru", "Ru", "Ru", "Ru", "Ru", "Ru", "Ru", "Ru", "Ru", "Ru", "B", "B", "B", "B", "B", "B", "B", "B", "B", "B", "B", "B", "B", "B", "B", "B", "B", "B", "B", "B", "Ru", "Ru", "Ru", "Ru", "Ru", "Ru", "Ru", "Ru", "Ru", "Ru", "B", "B", "B", "B", "B", "B", "B", "B", "B", "B", "B", "B", "B", "B", "B", "B", "B", "B", "B", "B", "Ru", "Ru", "Ru", "Ru", "Ru", "Ru", "Ru", "Ru", "Ru", "Ru", "B", "B", "B", "B", "B", "B", "B", "B", "B", "B"], "cartesian_positions_angstrom": [[-5.175, -9.744, -15.923], [-9.987, -8.43, -15.923], [-9.11, -11.043, -15.91], [-6.052, -7.112, -15.906], [-3.865, -0.56, -15.884], [-2.107, -5.804, -15.895], [-2.976, -3.18, -15.874], [-4.293, -12.357, -15.886], [-7.805, -1.872, -15.85], [-6.929, -4.495, -15.864], [-3.138, -9.06, -15.04], [-7.941, -7.751, -15.041], [-4.014, -6.435, -15.031], [-7.062, -10.379, -15.026], [-11.006, -11.688, -15.016], [-6.199, -12.993, -15.004], [-4.885, -3.813, -14.995], [-5.762, -1.188, -14.982], [-8.813, -5.12, -14.956], [-0.946, -2.503, -14.937], [-5.158, -9.739, -14.112], [-9.095, -11.036, -14.103], [-9.967, -8.423, -14.105], [-3.844, -0.543, -14.07], [-6.072, -7.09, -14.089], [-2.106, -5.816, -14.066], [-2.973, -3.19, -14.054], [-7.772, -1.878, -14.019], [-4.31, -12.379, -14.047], [-6.898, -4.483, -14.025], [-4.49, -2.224, -13.608], [-2.717, -7.504, -13.604], [-10.628, -10.05, -13.598], [-6.635, -8.767, -13.603], [-9.736, -12.67, -13.573], [-3.608, -4.894, -13.558], [-5.785, -11.429, -13.583], [-0.568, -0.858, -13.54], [-7.556, -6.127, -13.527], [-8.404, -3.617, -13.484], [-4.658, -8.093, -12.889], [-8.564, -9.419, -12.88], [-3.809, -10.741, -12.838], [-9.456, -6.848, -12.832], [-7.286, -0.238, -12.765], [-1.675, -4.189, -12.73], [-7.808, -12.056, -12.742], [-2.594, -1.568, -12.687], [-5.546, -5.478, -12.738], [-6.432, -2.896, -12.659], [-8.859, -2.22, -11.857], [-3.988, -3.532, -11.755], [-4.925, -0.878, -11.772], [-10.132, -11.018, -11.689], [-6.222, -10.186, -11.748], [-3.144, -6.419, -11.708], [-6.99, -7.356, -11.712], [-3.573, -9.187, -10.876], [-9.691, -8.345, -10.668], [-6.438, -4.419, -10.392], [-6.719, -13.113, -10.418], [-2.108, -4.693, -9.984], [-11.115, -12.79, -10.014], [-6.336, -8.747, -9.523], [-4.396, -4.305, -8.596], [-8.591, -4.407, -8.616], [-4.608, -13.062, -8.585], [-4.401, -0.085, -8.647], [-3.984, -8.734, -8.339], [-8.629, -8.746, -8.268], [-8.715, -6.486, -6.921], [-8.743, -2.186, -7.062], [-4.334, -6.478, -6.959], [-4.379, -2.179, -6.98], [-8.768, -11.042, -6.97], [-4.383, -10.958, -6.921], [-6.555, -10.925, -5.408], [-6.555, -6.555, -5.408], [-10.925, -10.925, -5.408], [-2.185, -6.555, -5.408], [-2.185, -2.185, -5.408], [-6.555, -2.185, -5.408], [-6.555, -8.74, -3.863], [-6.555, -4.37, -3.863], [-10.925, -8.74, -3.863], [-2.185, -4.37, -3.863], [-6.555, -13.11, -3.863], [-10.925, -13.11, -3.863], [0.0, 0.0, -2.318], [-4.37, -8.74, -2.318], [-4.37, 0.0, -2.318], [-8.74, -8.74, -2.318], [-8.74, -4.37, -2.318], [-4.37, -4.37, -2.318], [-4.37, -10.925, -0.772], [-4.37, -6.555, -0.772], [-8.74, -10.925, -0.772], [-8.74, -6.555, -0.772], [-8.74, -2.185, -0.772], [-4.37, -2.185, -0.772], [-6.555, -2.185, 0.772], [-10.925, -10.925, 0.772], [-2.185, -2.185, 0.772], [-6.555, -10.925, 0.772], [-6.555, -6.555, 0.772], [-10.925, -6.555, 0.772], [-10.925, -13.11, 2.318], [-10.925, -8.74, 2.318], [-6.555, -13.11, 2.318], [-6.555, -8.74, 2.318], [-6.555, -4.37, 2.318], [-2.185, -4.37, 2.318], [-4.37, -4.37, 3.863], [-4.37, 0.0, 3.863], [-8.74, -4.37, 3.863], [0.0, 0.0, 3.863], [-4.37, -8.74, 3.863], [-8.74, -8.74, 3.863], [-4.37, -2.185, 5.408], [-8.74, -10.925, 5.408], [-8.74, -2.185, 5.408], [-4.37, -10.925, 5.408], [-4.37, -6.555, 5.408], [-8.74, -6.555, 5.408], [-2.172, -6.506, 6.938], [-2.227, -2.107, 7.028], [-6.551, -6.567, 6.87], [-6.54, -2.248, 6.922], [-10.951, -10.985, 6.94], [-6.548, -11.126, 7.008], [-6.312, -8.793, 8.266], [-6.621, -4.451, 8.425], [-10.874, -8.743, 8.415], [-2.136, -4.337, 8.504], [-6.683, -0.084, 8.482], [-2.348, -0.057, 8.858], [-8.526, -8.622, 9.647], [-4.404, -4.382, 9.982], [-8.711, -0.672, 10.252], [-4.284, -8.866, 10.046], [-8.651, -3.961, 10.212], [-9.22, -12.922, 10.451], [-8.966, -6.542, 11.211], [-12.065, -11.193, 11.276], [-5.84, -2.423, 11.323], [-7.7, -10.4, 11.464], [-4.928, -6.635, 11.528], [-2.225, -2.972, 11.81], [-8.394, -2.352, 12.164], [-9.734, -11.505, 12.6], [-4.9, -12.9, 12.839], [-2.623, -5.956, 12.834], [-7.516, -4.788, 12.87], [-10.478, -8.874, 12.913], [-5.589, -9.91, 12.95], [-4.351, -0.804, 12.937], [-4.065, -8.031, 13.836], [-7.132, -11.941, 13.838], [-5.979, -2.785, 13.93], [-9.008, -6.781, 13.866], [-8.133, -9.436, 13.976], [-2.019, -1.536, 13.964], [-12.071, -10.735, 13.935], [-9.928, -4.118, 13.986], [-5.154, -5.457, 13.988], [-6.891, -0.259, 14.009], [-9.282, -12.534, 14.621], [-6.157, -8.655, 14.676], [-7.048, -6.116, 14.688], [-7.953, -3.393, 14.679], [-3.977, -2.204, 14.682], [-10.064, -10.143, 14.705], [-3.138, -4.763, 14.714], [-8.784, -0.919, 14.739], [-10.922, -7.372, 14.712], [-5.257, -11.368, 14.706], [-7.655, -7.77, 15.176], [-4.625, -3.822, 15.189], [-11.562, -9.082, 15.196], [-5.472, -1.178, 15.219], [-8.538, -5.134, 15.21], [-5.92, -12.997, 15.234], [-3.728, -6.438, 15.212], [-6.772, -10.393, 15.228], [-10.762, -11.746, 15.268], [-9.438, -2.528, 15.285], [-3.582, -0.575, 16.125], [-4.875, -9.734, 16.112], [-5.774, -7.117, 16.145], [-9.683, -8.439, 16.14], [-10.573, -5.796, 16.154], [-6.64, -4.519, 16.142], [-2.731, -3.199, 16.153], [-7.514, -1.872, 16.188], [-12.768, -12.384, 16.174], [-8.821, -11.08, 16.173], [-7.66, -7.772, 17.018], [-11.578, -9.077, 17.021], [-4.614, -3.824, 17.028], [-5.473, -1.199, 17.032], [-3.725, -6.45, 17.031], [-5.913, -13.01, 17.046], [-6.77, -10.376, 17.03], [-8.537, -5.12, 17.036], [-10.714, -11.715, 17.066], [-9.414, -2.524, 17.078], [-10.08, -10.03, 17.575], [-6.147, -8.716, 17.564], [-10.953, -7.406, 17.564], [-9.206, -12.664, 17.593], [-5.263, -11.325, 17.572], [-7.911, -3.482, 17.6], [-3.963, -2.144, 17.572], [-8.78, -0.848, 17.609], [-7.024, -6.09, 17.569], [-3.09, -4.778, 17.576], [-11.968, -10.665, 18.49], [-8.037, -9.345, 18.483], [-4.105, -8.04, 18.463], [-6.728, -0.185, 18.515], [-7.164, -11.964, 18.469], [-9.796, -4.106, 18.522], [-5.856, -2.793, 18.475], [-1.93, -1.476, 18.512], [-8.909, -6.729, 18.462], [-4.992, -5.412, 18.47], [-10.066, -10.027, 19.361], [-6.134, -8.716, 19.353], [-10.95, -7.398, 19.352], [-9.19, -12.653, 19.381], [-5.268, -11.34, 19.36], [-7.889, -3.456, 19.387], [-3.962, -2.159, 19.368], [-8.763, -0.851, 19.391], [-7.021, -6.086, 19.362], [-3.091, -4.774, 19.362], [-11.599, -9.078, 19.894], [-7.67, -7.767, 19.898], [-3.741, -6.452, 19.894], [-10.72, -11.7, 19.917], [-6.792, -10.394, 19.901], [-9.416, -2.518, 19.945], [-5.483, -1.221, 19.926], [-5.927, -13.007, 19.926], [-8.543, -5.142, 19.918], [-4.614, -3.833, 19.912], [-9.699, -8.439, 20.77], [-5.771, -7.132, 20.771], [-10.577, -5.814, 20.775], [-8.824, -11.063, 20.803], [-4.892, -9.758, 20.78], [-7.52, -1.879, 20.838], [-3.579, -0.581, 20.812], [-12.764, -12.375, 20.799], [-6.641, -4.504, 20.793], [-2.713, -3.198, 20.796], [-11.588, -9.076, 21.681], [-7.657, -7.766, 21.683], [-3.728, -6.449, 21.677], [-10.723, -11.705, 21.702], [-6.779, -10.395, 21.691], [-9.419, -2.516, 21.74], [-5.472, -1.209, 21.716], [-5.904, -13.019, 21.725], [-8.539, -5.126, 21.704], [-4.601, -3.821, 21.703]]}}, {"contact_face": "(101)", "contact_strains_percent": [5.2, -1.4], "area_angstrom2": 95.5, "formula": "Al47B80Ru48Sb41", "electron_barrier_eV": 1.03, "hole_barrier_eV": 0.54, "interface_energy_J_per_m2": 1.15, "rough_electron_barriers_at_the_semiconductors_upper_and_lower_faces_from_the_field_in_its_middle_eV": [1.14, 0.92], "k_mesh": [4, 4, 1], "largest_force_eV_per_angstrom": 0.08, "relaxation_settled": true, "thickest_mixed_layer_angstrom": 0.0, "contact_atoms": 128, "contact_atoms_over_3.6_angstrom_from_the_semiconductors": 69, "structure_from_the_learned_potential": {"lattice_angstrom": [[4.37, 8.74, 0.0], [-8.74, 4.37, 0.0], [-5.841, -1.523, 38.363]], "species": ["Ru", "Ru", "Ru", "Ru", "Ru", "Ru", "Ru", "Ru", "B", "B", "B", "B", "B", "B", "B", "B", "B", "B", "B", "B", "B", "B", "B", "B", "Ru", "Ru", "Ru", "Ru", "Ru", "Ru", "Ru", "Ru", "Al", "Al", "Al", "Al", "Al", "Al", "Sb", "Sb", "Sb", "Sb", "Sb", "Al", "Al", "Al", "Al", "Al", "Sb", "Sb", "Sb", "Sb", "Sb", "Al", "Al", "Al", "Al", "Al", "Sb", "Sb", "Sb", "Sb", "Sb", "Al", "Al", "Al", "Al", "Al", "Sb", "Sb", "Sb", "Sb", "Sb", "Al", "Al", "Al", "Al", "Al", "Sb", "Sb", "Sb", "Sb", "Sb", "Al", "Al", "Al", "Al", "Al", "Sb", "Sb", "Sb", "Sb", "Sb", "Al", "Al", "Al", "Al", "Al", "Sb", "Sb", "Sb", "Sb", "Sb", "Al", "Al", "Al", "Al", "Al", "Sb", "Sb", "Sb", "Sb", "Sb", "Sb", "Al", "Al", "Al", "Al", "Al", "Al", "Ru", "Ru", "Ru", "Ru", "Ru", "Ru", "Ru", "Ru", "B", "B", "B", "B", "B", "B", "B", "B", "B", "B", "B", "B", "B", "B", "B", "B", "Ru", "Ru", "Ru", "Ru", "Ru", "Ru", "Ru", "Ru", "B", "B", "B", "B", "B", "B", "B", "B", "B", "B", "B", "B", "B", "B", "B", "B", "Ru", "Ru", "Ru", "Ru", "Ru", "Ru", "Ru", "Ru", "B", "B", "B", "B", "B", "B", "B", "B", "B", "B", "B", "B", "B", "B", "B", "B", "Ru", "Ru", "Ru", "Ru", "Ru", "Ru", "Ru", "Ru", "B", "B", "B", "B", "B", "B", "B", "B", "B", "B", "B", "B", "B", "B", "B", "B"], "cartesian_positions_angstrom": [[-0.874, 1.65, -15.135], [1.29, 6.002, -15.106], [-5.196, 3.836, -15.037], [-3.006, 8.142, -14.958], [-6.844, 7.349, -14.532], [-2.557, 5.189, -14.659], [-0.312, 9.564, -14.624], [-4.629, 11.699, -14.528], [-2.699, 1.503, -13.981], [-1.874, 3.214, -13.985], [0.32, 7.578, -13.942], [-0.575, 5.899, -13.935], [-7.031, 3.677, -13.854], [-6.177, 5.366, -13.832], [-4.865, 8.018, -13.772], [-4.0, 9.715, -13.783], [-0.136, 2.883, -13.519], [-1.348, 11.238, -13.443], [2.088, 7.217, -13.457], [3.017, 9.042, -13.447], [-2.252, 9.427, -13.381], [0.769, 4.651, -13.417], [-3.546, 6.836, -13.33], [-4.39, 5.06, -13.32], [-3.683, 3.046, -12.872], [-5.959, 9.683, -12.788], [-8.138, 5.275, -12.803], [-1.455, 7.522, -12.694], [1.177, 8.853, -12.403], [-1.124, 4.491, -12.392], [-5.411, 6.54, -12.255], [-3.099, 11.046, -12.281], [0.626, 6.352, -11.714], [-0.85, 10.049, -11.678], [3.408, 7.608, -11.68], [-1.585, 1.977, -11.647], [0.96, 3.106, -11.664], [-3.08, 6.011, -11.374], [-6.653, 4.381, -10.533], [-2.282, 8.536, -10.087], [-6.344, 8.969, -10.105], [-2.1, 4.041, -9.828], [2.04, 8.823, -9.744], [-4.529, 4.34, -8.692], [-8.606, 4.442, -8.595], [0.141, 4.42, -8.459], [-0.216, 8.718, -8.369], [-4.329, 8.755, -8.405], [-4.424, 2.239, -6.974], [-4.393, 6.491, -7.013], [-4.342, 10.998, -6.981], [0.047, 2.198, -6.961], [0.001, 6.547, -6.888], [2.185, 6.555, -5.408], [-2.185, 2.185, -5.408], [-2.185, 6.555, -5.408], [-2.185, 10.925, -5.408], [-6.555, 6.555, -5.408], [2.185, 8.74, -3.863], [-2.185, 4.37, -3.863], [-2.185, 8.74, -3.863], [-6.555, 4.37, -3.863], [2.185, 4.37, -3.863], [-4.37, 8.74, -2.318], [0.0, 0.0, -2.318], [0.0, 4.37, -2.318], [0.0, 8.74, -2.318], [-4.37, 4.37, -2.318], [-4.37, 10.925, -0.772], [0.0, 2.185, -0.772], [0.0, 6.555, -0.772], [-4.37, 2.185, -0.772], [-4.37, 6.555, -0.772], [-2.185, 6.555, 0.772], [-2.185, 10.925, 0.772], [-6.555, 6.555, 0.772], [2.185, 6.555, 0.772], [-2.185, 2.185, 0.772], [-2.185, 8.74, 2.318], [-6.555, 4.37, 2.318], [2.185, 4.37, 2.318], [2.185, 8.74, 2.318], [-2.185, 4.37, 2.318], [0.0, 4.37, 3.863], [0.0, 8.74, 3.863], [-4.37, 4.37, 3.863], [-4.37, 8.74, 3.863], [-4.37, 13.11, 3.863], [0.0, 6.555, 5.408], [-4.37, 2.185, 5.408], [-4.37, 6.555, 5.408], [-4.37, 10.925, 5.408], [0.0, 2.185, 5.408], [-6.577, 6.493, 6.95], [2.179, 6.531, 6.951], [-2.191, 2.202, 6.97], [-2.171, 6.567, 6.878], [-2.175, 10.967, 7.02], [-2.244, 8.685, 8.445], [-2.178, 4.455, 8.466], [-6.565, 8.676, 8.471], [2.161, 8.72, 8.487], [-6.512, 4.418, 8.665], [-4.232, 5.364, 9.91], [-4.436, 8.032, 9.959], [-0.088, 8.676, 9.996], [0.003, 4.303, 10.006], [-4.43, 13.001, 10.114], [-3.989, 10.514, 11.327], [-0.809, 2.166, 11.364], [0.531, 6.534, 11.455], [-0.946, 10.681, 11.691], [-3.632, 4.692, 12.574], [-5.477, 7.611, 12.83], [2.787, 6.393, 13.342], [-1.611, 8.444, 13.302], [0.687, 1.924, 13.473], [1.12, 9.827, 13.493], [-1.073, 5.514, 13.457], [-3.255, 12.141, 13.554], [-1.653, 3.039, 13.974], [-3.81, 9.577, 14.112], [0.634, 7.343, 14.106], [-5.815, 5.15, 14.206], [-3.272, 6.657, 14.458], [-1.177, 10.852, 14.516], [1.154, 4.348, 14.637], [3.326, 8.754, 14.656], [-3.517, 2.878, 15.079], [-2.642, 4.579, 15.138], [-1.273, 7.172, 15.154], [-0.377, 8.931, 15.167], [-4.731, 11.161, 15.243], [-5.616, 9.389, 15.24], [-7.735, 4.999, 15.276], [-6.844, 6.742, 15.284], [-0.814, 4.261, 15.631], [-2.151, 1.651, 15.65], [-4.294, 8.165, 15.694], [-2.967, 10.821, 15.724], [0.062, 5.948, 15.687], [1.382, 8.652, 15.697], [-6.423, 3.752, 15.75], [-5.079, 6.443, 15.748], [-0.174, 2.3, 16.295], [-2.301, 8.846, 16.376], [2.021, 6.666, 16.36], [-4.433, 4.423, 16.481], [-1.83, 5.822, 16.778], [0.377, 10.242, 16.784], [-6.101, 8.0, 16.899], [-3.916, 12.372, 16.921], [-6.308, 4.305, 17.55], [-1.995, 2.146, 17.46], [-4.13, 8.68, 17.525], [0.189, 6.503, 17.482], [-3.289, 10.384, 17.537], [1.046, 8.222, 17.485], [-5.454, 6.005, 17.543], [-1.139, 3.848, 17.461], [-5.016, 3.052, 18.065], [-0.696, 0.895, 17.986], [-2.843, 7.431, 18.036], [1.494, 5.256, 17.996], [-1.508, 10.104, 18.043], [2.828, 7.935, 17.998], [-3.68, 5.724, 18.063], [0.643, 3.563, 17.985], [-0.838, 8.099, 18.723], [-5.26, 10.311, 18.642], [-2.992, 3.712, 18.772], [-7.454, 5.946, 18.628], [-2.482, 11.647, 19.205], [1.818, 9.506, 19.091], [-4.665, 7.282, 19.197], [-0.368, 5.123, 19.095], [-4.859, 3.582, 19.859], [-0.536, 1.422, 19.788], [-2.681, 7.953, 19.838], [1.653, 5.785, 19.794], [-1.831, 9.656, 19.84], [2.501, 7.491, 19.792], [-4.007, 5.284, 19.858], [0.318, 3.122, 19.794], [-3.561, 2.334, 20.378], [-7.981, 4.542, 20.303], [-1.384, 6.707, 20.358], [-5.791, 8.905, 20.303], [-0.054, 9.372, 20.358], [-4.459, 11.582, 20.3], [-2.227, 4.992, 20.378], [-6.644, 7.204, 20.308], [0.628, 7.37, 21.046], [-3.8, 9.586, 20.944], [-1.538, 2.983, 21.091], [-5.991, 5.213, 20.953], [-1.021, 10.921, 21.517], [3.271, 8.776, 21.405], [-3.2, 6.545, 21.521], [1.101, 4.399, 21.422], [-3.404, 2.855, 22.181], [-7.823, 5.071, 22.101], [-1.218, 7.222, 22.158], [-5.624, 9.437, 22.092], [-0.365, 8.93, 22.156], [-4.791, 11.132, 22.091], [-2.548, 4.554, 22.181], [-6.971, 6.76, 22.109], [-2.108, 1.616, 22.718], [-6.533, 3.822, 22.619], [0.075, 5.986, 22.681], [-4.328, 8.181, 22.591], [1.4, 8.652, 22.693], [-3.006, 10.859, 22.586], [-0.773, 4.254, 22.712], [-5.186, 6.473, 22.607]]}, "structure_relaxed_in_r2scan": {"lattice_angstrom": [[4.37, 8.74, 0.0], [-8.74, 4.37, 0.0], [-5.835, -1.567, 38.401]], "species": ["Ru", "Ru", "Ru", "Ru", "Ru", "Ru", "Ru", "Ru", "B", "B", "B", "B", "B", "B", "B", "B", "B", "B", "B", "B", "B", "B", "B", "B", "Ru", "Ru", "Ru", "Ru", "Ru", "Ru", "Ru", "Ru", "Al", "Al", "Al", "Al", "Al", "Al", "Sb", "Sb", "Sb", "Sb", "Sb", "Al", "Al", "Al", "Al", "Al", "Sb", "Sb", "Sb", "Sb", "Sb", "Al", "Al", "Al", "Al", "Al", "Sb", "Sb", "Sb", "Sb", "Sb", "Al", "Al", "Al", "Al", "Al", "Sb", "Sb", "Sb", "Sb", "Sb", "Al", "Al", "Al", "Al", "Al", "Sb", "Sb", "Sb", "Sb", "Sb", "Al", "Al", "Al", "Al", "Al", "Sb", "Sb", "Sb", "Sb", "Sb", "Al", "Al", "Al", "Al", "Al", "Sb", "Sb", "Sb", "Sb", "Sb", "Al", "Al", "Al", "Al", "Al", "Sb", "Sb", "Sb", "Sb", "Sb", "Sb", "Al", "Al", "Al", "Al", "Al", "Al", "Ru", "Ru", "Ru", "Ru", "Ru", "Ru", "Ru", "Ru", "B", "B", "B", "B", "B", "B", "B", "B", "B", "B", "B", "B", "B", "B", "B", "B", "Ru", "Ru", "Ru", "Ru", "Ru", "Ru", "Ru", "Ru", "B", "B", "B", "B", "B", "B", "B", "B", "B", "B", "B", "B", "B", "B", "B", "B", "Ru", "Ru", "Ru", "Ru", "Ru", "Ru", "Ru", "Ru", "B", "B", "B", "B", "B", "B", "B", "B", "B", "B", "B", "B", "B", "B", "B", "B", "Ru", "Ru", "Ru", "Ru", "Ru", "Ru", "Ru", "Ru", "B", "B", "B", "B", "B", "B", "B", "B", "B", "B", "B", "B", "B", "B", "B", "B"], "cartesian_positions_angstrom": [[-0.864, 1.662, -15.138], [1.296, 6.025, -15.108], [-5.213, 3.86, -15.086], [-3.02, 8.185, -14.996], [-6.865, 7.395, -14.58], [-2.542, 5.243, -14.684], [-0.305, 9.59, -14.639], [-4.672, 11.751, -14.602], [-2.694, 1.511, -13.972], [-1.862, 3.244, -13.993], [0.334, 7.6, -13.956], [-0.562, 5.908, -13.938], [-7.043, 3.716, -13.893], [-6.174, 5.397, -13.873], [-4.859, 8.053, -13.796], [-4.003, 9.751, -13.809], [-0.133, 2.894, -13.498], [-1.321, 11.282, -13.462], [2.094, 7.225, -13.455], [3.035, 9.084, -13.436], [-2.252, 9.45, -13.4], [0.772, 4.663, -13.421], [-3.54, 6.843, -13.38], [-4.38, 5.073, -13.357], [-3.681, 3.054, -12.895], [-5.953, 9.662, -12.779], [-8.1, 5.332, -12.795], [-1.445, 7.522, -12.72], [1.171, 8.851, -12.383], [-1.13, 4.504, -12.394], [-5.359, 6.568, -12.309], [-3.061, 11.096, -12.349], [0.602, 6.357, -11.712], [-0.905, 10.029, -11.661], [3.454, 7.632, -11.729], [-1.538, 1.962, -11.65], [1.003, 3.162, -11.651], [-3.088, 6.046, -11.362], [-6.7, 4.38, -10.506], [-2.206, 8.389, -9.999], [-6.367, 9.151, -10.082], [-2.128, 4.027, -9.859], [2.04, 8.768, -9.763], [-4.557, 4.328, -8.736], [-8.614, 4.44, -8.603], [0.102, 4.414, -8.49], [-0.171, 8.655, -8.317], [-4.304, 8.769, -8.422], [-4.422, 2.223, -6.978], [-4.405, 6.486, -7.025], [-4.345, 11.005, -6.969], [0.038, 2.2, -6.966], [0.013, 6.496, -6.856], [2.185, 6.555, -5.408], [-2.185, 2.185, -5.408], [-2.185, 6.555, -5.408], [-2.185, 10.925, -5.408], [-6.555, 6.555, -5.408], [2.185, 8.74, -3.863], [-2.185, 4.37, -3.863], [-2.185, 8.74, -3.863], [-6.555, 4.37, -3.863], [2.185, 4.37, -3.863], [-4.37, 8.74, -2.318], [0.0, 0.0, -2.318], [0.0, 4.37, -2.318], [0.0, 8.74, -2.318], [-4.37, 4.37, -2.318], [-4.37, 10.925, -0.772], [0.0, 2.185, -0.772], [0.0, 6.555, -0.772], [-4.37, 2.185, -0.772], [-4.37, 6.555, -0.772], [-2.185, 6.555, 0.772], [-2.185, 10.925, 0.772], [-6.555, 6.555, 0.772], [2.185, 6.555, 0.772], [-2.185, 2.185, 0.772], [-2.185, 8.74, 2.318], [-6.555, 4.37, 2.318], [2.185, 4.37, 2.318], [2.185, 8.74, 2.318], [-2.185, 4.37, 2.318], [0.0, 4.37, 3.863], [0.0, 8.74, 3.863], [-4.37, 4.37, 3.863], [-4.37, 8.74, 3.863], [-4.37, 13.11, 3.863], [0.0, 6.555, 5.408], [-4.37, 2.185, 5.408], [-4.37, 6.555, 5.408], [-4.37, 10.925, 5.408], [0.0, 2.185, 5.408], [-6.571, 6.494, 6.945], [2.181, 6.507, 6.942], [-2.183, 2.205, 6.974], [-2.166, 6.521, 6.872], [-2.168, 10.962, 7.018], [-2.202, 8.658, 8.41], [-2.163, 4.44, 8.495], [-6.548, 8.66, 8.466], [2.223, 8.696, 8.46], [-6.471, 4.418, 8.66], [-4.221, 5.348, 9.965], [-4.394, 8.004, 9.928], [-0.014, 8.539, 9.944], [0.028, 4.222, 10.038], [-4.376, 12.98, 10.123], [-3.781, 10.446, 11.322], [-0.922, 2.096, 11.372], [0.692, 6.441, 11.454], [-0.857, 10.567, 11.542], [-3.66, 4.687, 12.62], [-5.58, 7.659, 12.845], [2.792, 6.562, 13.343], [-1.674, 8.524, 13.322], [0.642, 1.955, 13.477], [1.081, 9.86, 13.532], [-1.085, 5.569, 13.456], [-3.334, 12.197, 13.54], [-1.697, 3.095, 13.969], [-3.928, 9.642, 14.034], [0.597, 7.379, 14.106], [-5.847, 5.19, 14.196], [-3.285, 6.695, 14.47], [-1.202, 10.93, 14.49], [1.079, 4.364, 14.645], [3.279, 8.806, 14.666], [-3.537, 2.916, 15.096], [-2.66, 4.617, 15.164], [-1.298, 7.202, 15.167], [-0.416, 8.976, 15.177], [-4.771, 11.208, 15.251], [-5.671, 9.404, 15.214], [-7.775, 5.03, 15.276], [-6.888, 6.771, 15.282], [-0.851, 4.268, 15.65], [-2.17, 1.686, 15.663], [-4.314, 8.22, 15.68], [-3.003, 10.812, 15.701], [0.035, 5.976, 15.696], [1.346, 8.659, 15.702], [-6.47, 3.768, 15.731], [-5.106, 6.482, 15.736], [-0.184, 2.311, 16.331], [-2.305, 8.827, 16.42], [2.007, 6.67, 16.396], [-4.474, 4.44, 16.489], [-1.85, 5.846, 16.795], [0.344, 10.256, 16.782], [-6.122, 8.028, 16.904], [-3.944, 12.376, 16.927], [-6.339, 4.312, 17.544], [-2.006, 2.15, 17.474], [-4.155, 8.686, 17.524], [0.169, 6.506, 17.495], [-3.298, 10.396, 17.528], [1.034, 8.238, 17.495], [-5.472, 6.031, 17.536], [-1.146, 3.861, 17.482], [-5.036, 3.069, 18.067], [-0.71, 0.908, 17.996], [-2.861, 7.447, 18.037], [1.484, 5.269, 18.011], [-1.531, 10.1, 18.044], [2.814, 7.936, 18.01], [-3.71, 5.724, 18.065], [0.627, 3.571, 18.002], [-0.854, 8.095, 18.735], [-5.258, 10.31, 18.673], [-3.01, 3.716, 18.778], [-7.458, 5.949, 18.652], [-2.498, 11.654, 19.203], [1.8, 9.507, 19.103], [-4.683, 7.291, 19.197], [-0.376, 5.136, 19.116], [-4.876, 3.577, 19.863], [-0.546, 1.418, 19.804], [-2.7, 7.948, 19.846], [1.646, 5.782, 19.812], [-1.837, 9.668, 19.844], [2.499, 7.501, 19.808], [-4.018, 5.296, 19.859], [0.316, 3.133, 19.811], [-3.571, 2.343, 20.381], [-7.983, 4.554, 20.316], [-1.396, 6.715, 20.363], [-5.791, 8.911, 20.323], [-0.072, 9.368, 20.362], [-4.466, 11.578, 20.32], [-2.247, 4.989, 20.38], [-6.656, 7.198, 20.325], [0.61, 7.374, 21.041], [-3.793, 9.578, 20.973], [-1.553, 2.989, 21.09], [-5.984, 5.208, 20.978], [-1.042, 10.926, 21.504], [3.265, 8.779, 21.42], [-3.226, 6.553, 21.501], [1.101, 4.4, 21.448], [-3.416, 2.846, 22.189], [-7.825, 5.065, 22.116], [-1.233, 7.21, 22.165], [-5.62, 9.42, 22.115], [-0.367, 8.941, 22.164], [-4.778, 11.139, 22.113], [-2.558, 4.561, 22.184], [-6.967, 6.762, 22.134], [-2.118, 1.624, 22.728], [-6.525, 3.82, 22.636], [0.066, 5.996, 22.689], [-4.321, 8.175, 22.626], [1.391, 8.643, 22.697], [-3.003, 10.845, 22.621], [-0.79, 4.245, 22.725], [-5.189, 6.454, 22.631]]}}, {"contact_face": "(001)", "contact_strains_percent": [1.6, -5.9], "area_angstrom2": 76.4, "formula": "Al37B72Ru38Sb32", "electron_barrier_eV": 0.76, "hole_barrier_eV": 0.81, "interface_energy_J_per_m2": 1.13, "rough_electron_barriers_at_the_semiconductors_upper_and_lower_faces_from_the_field_in_its_middle_eV": [0.7, 0.82], "k_mesh": [4, 4, 1], "largest_force_eV_per_angstrom": 0.07, "relaxation_settled": true, "thickest_mixed_layer_angstrom": 0.1, "contact_atoms": 110, "contact_atoms_over_3.6_angstrom_from_the_semiconductors": 59, "structure_from_the_learned_potential": {"lattice_angstrom": [[8.74, 0.0, 0.0], [0.0, 8.74, 0.0], [-2.893, -0.953, 37.881]], "species": ["Ru", "Ru", "Ru", "Ru", "Ru", "Ru", "B", "B", "B", "B", "B", "B", "B", "B", "B", "B", "B", "B", "B", "B", "B", "B", "B", "B", "B", "B", "B", "B", "B", "B", "Ru", "Ru", "Ru", "Ru", "Ru", "Ru", "Al", "Al", "Al", "Al", "Al", "Sb", "Sb", "Sb", "Sb", "Al", "Al", "Al", "Al", "Sb", "Sb", "Sb", "Sb", "Al", "Al", "Al", "Al", "Sb", "Sb", "Sb", "Sb", "Al", "Al", "Al", "Al", "Sb", "Sb", "Sb", "Sb", "Al", "Al", "Al", "Al", "Sb", "Sb", "Sb", "Sb", "Al", "Al", "Al", "Al", "Sb", "Sb", "Sb", "Sb", "Al", "Al", "Al", "Al", "Sb", "Sb", "Sb", "Sb", "Al", "Al", "Al", "Al", "Sb", "Sb", "Sb", "Sb", "Ru", "Ru", "Al", "Al", "Al", "Al", "Ru", "Ru", "Ru", "Ru", "Ru", "Ru", "B", "B", "B", "B", "B", "B", "B", "B", "B", "B", "B", "B", "B", "B", "B", "B", "B", "B", "B", "B", "B", "B", "B", "B", "Ru", "Ru", "Ru", "Ru", "Ru", "Ru", "Ru", "Ru", "Ru", "Ru", "Ru", "Ru", "B", "B", "B", "B", "B", "B", "B", "B", "B", "B", "B", "B", "B", "B", "B", "B", "B", "B", "B", "B", "B", "B", "B", "B", "Ru", "Ru", "Ru", "Ru", "Ru", "Ru"], "cartesian_positions_angstrom": [[8.717, 2.544, -15.688], [5.811, 2.544, -15.68], [2.884, 2.544, -15.678], [5.819, 6.918, -15.658], [2.877, 6.918, -15.656], [8.718, 6.915, -15.633], [7.27, 1.235, -14.747], [1.426, 1.237, -14.746], [4.348, 3.834, -14.752], [4.349, 1.237, -14.75], [7.267, 3.847, -14.74], [1.428, 3.847, -14.738], [4.349, 5.62, -14.738], [4.348, 8.194, -14.728], [7.281, 5.616, -14.712], [1.417, 5.617, -14.709], [7.276, 8.208, -14.69], [1.42, 8.208, -14.69], [8.718, 1.691, -13.699], [8.72, 3.402, -13.697], [5.808, 1.686, -13.701], [2.891, 1.686, -13.7], [5.799, 3.39, -13.676], [2.9, 3.39, -13.676], [5.822, 6.055, -13.677], [2.876, 6.054, -13.674], [5.814, 7.766, -13.642], [2.883, 7.767, -13.642], [8.719, 7.751, -13.566], [8.721, 6.083, -13.559], [4.35, 4.727, -12.823], [4.349, 0.378, -12.813], [7.232, 4.691, -12.775], [1.466, 4.689, -12.772], [7.238, 0.419, -12.76], [1.458, 0.42, -12.76], [8.722, 2.536, -11.736], [2.954, 2.409, -11.673], [5.737, 2.405, -11.673], [2.966, 6.755, -11.659], [5.756, 6.747, -11.659], [2.115, 4.402, -10.06], [2.142, 8.71, -10.056], [6.628, 4.384, -10.064], [6.591, 8.701, -10.058], [4.37, 4.512, -8.542], [4.367, 8.873, -8.558], [-0.004, 8.579, -8.469], [0.0, 4.227, -8.422], [4.372, 6.677, -6.988], [4.371, 2.297, -6.998], [0.0, 6.438, -6.927], [0.001, 2.044, -6.942], [6.555, 2.185, -5.408], [6.555, 6.555, -5.408], [2.185, 2.185, -5.408], [2.185, 6.555, -5.408], [6.555, 4.37, -3.863], [6.555, 0.0, -3.863], [2.185, 4.37, -3.863], [2.185, 0.0, -3.863], [0.0, 0.0, -2.318], [0.0, 4.37, -2.318], [4.37, 0.0, -2.318], [4.37, 4.37, -2.318], [0.0, 2.185, -0.772], [0.0, 6.555, -0.772], [4.37, 2.185, -0.772], [4.37, 6.555, -0.772], [2.185, 6.555, 0.772], [2.185, 2.185, 0.772], [6.555, 6.555, 0.772], [6.555, 2.185, 0.772], [2.185, 0.0, 2.318], [2.185, 4.37, 2.318], [6.555, 0.0, 2.318], [6.555, 4.37, 2.318], [4.37, 4.37, 3.863], [4.37, 0.0, 3.863], [0.0, 4.37, 3.863], [0.0, 0.0, 3.863], [4.37, 6.555, 5.408], [4.37, 2.185, 5.408], [0.0, 6.555, 5.408], [0.0, 2.185, 5.408], [6.538, 2.176, 6.937], [6.538, 6.546, 6.937], [2.2, 2.187, 6.936], [2.2, 6.557, 6.937], [2.236, 4.374, 8.5], [6.5, -0.01, 8.5], [2.236, 8.744, 8.501], [6.5, 4.361, 8.5], [-0.004, 4.719, 9.905], [-0.005, 0.349, 9.905], [4.364, 8.324, 10.096], [4.364, 3.954, 10.096], [8.742, 6.967, 11.472], [8.741, 2.597, 11.472], [4.4, 6.052, 11.662], [4.411, 1.682, 11.661], [4.371, 3.819, 12.962], [4.371, 8.189, 12.962], [6.904, 8.165, 13.039], [6.905, 3.797, 13.039], [1.841, 8.164, 13.036], [1.841, 3.793, 13.036], [8.742, 1.586, 14.113], [8.742, 5.956, 14.113], [2.937, 5.968, 14.132], [2.937, 1.598, 14.132], [5.81, 1.598, 14.133], [5.809, 5.968, 14.134], [4.373, 2.916, 14.977], [4.373, 7.286, 14.978], [4.372, 4.659, 14.987], [4.372, 0.289, 14.987], [7.3, 0.259, 15.002], [7.3, 4.63, 15.002], [1.444, 4.629, 15.0], [7.294, 2.918, 15.004], [1.444, 0.259, 15.0], [7.294, 7.287, 15.004], [1.452, 2.917, 15.002], [1.452, 7.287, 15.002], [8.744, 2.474, 16.061], [8.743, 6.844, 16.061], [8.742, 0.702, 16.07], [8.742, 5.072, 16.071], [5.852, 5.076, 16.073], [5.852, 0.706, 16.071], [2.891, 0.705, 16.069], [5.852, 2.482, 16.074], [2.891, 5.076, 16.07], [5.852, 6.852, 16.076], [2.895, 2.482, 16.072], [2.895, 6.852, 16.073], [4.374, 3.778, 16.964], [4.374, 8.148, 16.964], [7.297, 3.776, 17.01], [7.297, 8.146, 17.01], [1.451, 3.775, 17.009], [1.451, 8.145, 17.009], [8.74, 1.59, 18.178], [8.739, 5.961, 18.18], [5.83, 1.592, 18.173], [5.83, 5.962, 18.178], [2.911, 1.592, 18.173], [2.912, 5.962, 18.175], [1.458, 2.894, 19.07], [1.457, 7.259, 19.073], [7.285, 2.894, 19.071], [7.283, 7.259, 19.075], [4.372, 2.898, 19.059], [4.373, 7.263, 19.063], [1.458, 4.662, 19.073], [1.459, 0.287, 19.072], [7.283, 4.662, 19.076], [7.284, 0.287, 19.072], [4.373, 4.66, 19.064], [4.372, 0.285, 19.061], [8.74, 5.08, 20.154], [8.741, 0.706, 20.146], [5.826, 5.084, 20.16], [5.826, 0.706, 20.139], [2.92, 5.081, 20.15], [2.918, 0.706, 20.142], [8.742, 2.477, 20.146], [8.74, 6.844, 20.155], [5.827, 2.478, 20.139], [5.827, 6.84, 20.16], [2.92, 2.477, 20.142], [2.921, 6.844, 20.15], [1.461, 3.778, 21.043], [1.461, 8.142, 21.044], [7.283, 3.776, 21.045], [7.282, 8.145, 21.045], [4.375, 3.776, 21.041], [4.375, 8.145, 21.042]]}, "structure_relaxed_in_r2scan": {"lattice_angstrom": [[8.74, 0.0, 0.0], [0.0, 8.74, 0.0], [-2.893, -0.879, 37.916]], "species": ["Ru", "Ru", "Ru", "Ru", "Ru", "Ru", "B", "B", "B", "B", "B", "B", "B", "B", "B", "B", "B", "B", "B", "B", "B", "B", "B", "B", "B", "B", "B", "B", "B", "B", "Ru", "Ru", "Ru", "Ru", "Ru", "Ru", "Al", "Al", "Al", "Al", "Al", "Sb", "Sb", "Sb", "Sb", "Al", "Al", "Al", "Al", "Sb", "Sb", "Sb", "Sb", "Al", "Al", "Al", "Al", "Sb", "Sb", "Sb", "Sb", "Al", "Al", "Al", "Al", "Sb", "Sb", "Sb", "Sb", "Al", "Al", "Al", "Al", "Sb", "Sb", "Sb", "Sb", "Al", "Al", "Al", "Al", "Sb", "Sb", "Sb", "Sb", "Al", "Al", "Al", "Al", "Sb", "Sb", "Sb", "Sb", "Al", "Al", "Al", "Al", "Sb", "Sb", "Sb", "Sb", "Ru", "Ru", "Al", "Al", "Al", "Al", "Ru", "Ru", "Ru", "Ru", "Ru", "Ru", "B", "B", "B", "B", "B", "B", "B", "B", "B", "B", "B", "B", "B", "B", "B", "B", "B", "B", "B", "B", "B", "B", "B", "B", "Ru", "Ru", "Ru", "Ru", "Ru", "Ru", "Ru", "Ru", "Ru", "Ru", "Ru", "Ru", "B", "B", "B", "B", "B", "B", "B", "B", "B", "B", "B", "B", "B", "B", "B", "B", "B", "B", "B", "B", "B", "B", "B", "B", "Ru", "Ru", "Ru", "Ru", "Ru", "Ru"], "cartesian_positions_angstrom": [[8.723, 2.481, -15.703], [5.812, 2.483, -15.7], [2.889, 2.484, -15.701], [5.822, 6.85, -15.678], [2.879, 6.851, -15.679], [8.723, 6.848, -15.626], [7.27, 1.174, -14.77], [1.434, 1.175, -14.768], [4.352, 3.782, -14.791], [4.351, 1.181, -14.79], [7.266, 3.785, -14.768], [1.437, 3.785, -14.766], [4.351, 5.571, -14.775], [4.352, 8.13, -14.775], [7.28, 5.552, -14.726], [1.424, 5.553, -14.724], [7.286, 8.144, -14.707], [1.418, 8.144, -14.706], [8.721, 1.627, -13.724], [8.721, 3.335, -13.725], [5.806, 1.631, -13.712], [2.898, 1.631, -13.711], [5.796, 3.331, -13.699], [2.909, 3.33, -13.698], [5.822, 5.987, -13.684], [2.883, 5.987, -13.683], [5.822, 7.704, -13.673], [2.881, 7.704, -13.672], [8.721, 7.674, -13.522], [8.722, 5.989, -13.559], [4.353, 4.666, -12.849], [4.352, 0.303, -12.854], [7.263, 4.617, -12.76], [1.44, 4.615, -12.76], [7.267, 0.35, -12.748], [1.436, 0.349, -12.749], [8.72, 2.469, -11.787], [3.008, 2.408, -11.704], [5.696, 2.407, -11.705], [3.045, 6.81, -11.693], [5.671, 6.806, -11.695], [2.111, 4.584, -10.08], [2.113, 8.818, -10.063], [6.625, 4.571, -10.081], [6.617, 8.804, -10.063], [4.368, 4.488, -8.572], [4.366, 8.841, -8.588], [-0.005, 8.708, -8.444], [-0.002, 4.341, -8.454], [4.37, 6.651, -6.98], [4.37, 2.271, -7.001], [-0.0, 6.526, -6.921], [-0.001, 2.161, -6.929], [6.555, 2.185, -5.408], [6.555, 6.555, -5.408], [2.185, 2.185, -5.408], [2.185, 6.555, -5.408], [6.555, 4.37, -3.863], [6.555, 0.0, -3.863], [2.185, 4.37, -3.863], [2.185, 0.0, -3.863], [0.0, 0.0, -2.318], [0.0, 4.37, -2.318], [4.37, 0.0, -2.318], [4.37, 4.37, -2.318], [0.0, 2.185, -0.772], [0.0, 6.555, -0.772], [4.37, 2.185, -0.772], [4.37, 6.555, -0.772], [2.185, 6.555, 0.772], [2.185, 2.185, 0.772], [6.555, 6.555, 0.772], [6.555, 2.185, 0.772], [2.185, 0.0, 2.318], [2.185, 4.37, 2.318], [6.555, 0.0, 2.318], [6.555, 4.37, 2.318], [4.37, 4.37, 3.863], [4.37, 0.0, 3.863], [0.0, 4.37, 3.863], [0.0, 0.0, 3.863], [4.37, 6.555, 5.408], [4.37, 2.185, 5.408], [0.0, 6.555, 5.408], [0.0, 2.185, 5.408], [6.536, 2.171, 6.946], [6.536, 6.541, 6.946], [2.204, 2.171, 6.946], [2.204, 6.541, 6.946], [2.241, 4.352, 8.494], [6.499, -0.019, 8.494], [2.242, 8.722, 8.495], [6.499, 4.352, 8.495], [0.0, 4.672, 9.913], [0.0, 0.302, 9.913], [4.37, 8.339, 10.12], [4.37, 3.969, 10.12], [8.741, 6.923, 11.466], [8.741, 2.552, 11.466], [4.372, 6.061, 11.683], [4.376, 1.691, 11.683], [4.372, 3.829, 12.962], [4.372, 8.199, 12.962], [6.986, 8.218, 13.057], [6.986, 3.85, 13.056], [1.758, 8.218, 13.055], [1.759, 3.848, 13.055], [8.742, 1.562, 14.114], [8.741, 5.933, 14.114], [2.966, 5.976, 14.17], [2.966, 1.606, 14.171], [5.778, 1.606, 14.172], [5.778, 5.977, 14.172], [4.371, 2.936, 14.999], [4.372, 7.306, 15.0], [4.372, 4.645, 15.004], [4.372, 0.274, 15.003], [7.294, 0.25, 15.02], [7.294, 4.621, 15.02], [1.449, 4.621, 15.018], [7.296, 2.929, 15.009], [1.449, 0.25, 15.018], [7.295, 7.298, 15.01], [1.447, 2.928, 15.008], [1.447, 7.297, 15.008], [8.742, 2.491, 16.074], [8.741, 6.861, 16.075], [8.742, 0.717, 16.088], [8.741, 5.087, 16.088], [5.852, 5.083, 16.112], [5.852, 0.711, 16.109], [2.891, 0.712, 16.109], [5.853, 2.493, 16.111], [2.892, 5.083, 16.109], [5.852, 6.862, 16.114], [2.89, 2.493, 16.111], [2.891, 6.862, 16.111], [4.371, 3.787, 16.996], [4.371, 8.158, 16.997], [7.294, 3.787, 17.03], [7.294, 8.158, 17.031], [1.449, 3.789, 17.029], [1.449, 8.156, 17.03], [8.741, 1.608, 18.19], [8.738, 5.979, 18.191], [5.832, 1.602, 18.192], [5.832, 5.973, 18.2], [2.913, 1.602, 18.193], [2.916, 5.973, 18.194], [1.458, 2.905, 19.088], [1.458, 7.268, 19.091], [7.284, 2.906, 19.089], [7.282, 7.27, 19.098], [4.374, 2.91, 19.08], [4.376, 7.273, 19.089], [1.456, 4.679, 19.086], [1.456, 0.301, 19.087], [7.283, 4.676, 19.093], [7.286, 0.299, 19.089], [4.376, 4.673, 19.087], [4.374, 0.296, 19.082], [8.738, 5.087, 20.164], [8.741, 0.714, 20.158], [5.827, 5.094, 20.186], [5.827, 0.716, 20.158], [2.92, 5.088, 20.166], [2.917, 0.714, 20.16], [8.742, 2.492, 20.161], [8.736, 6.86, 20.17], [5.826, 2.489, 20.158], [5.826, 6.852, 20.188], [2.917, 2.491, 20.159], [2.922, 6.859, 20.168], [1.461, 3.794, 21.062], [1.461, 8.154, 21.064], [7.282, 3.786, 21.066], [7.28, 8.161, 21.07], [4.372, 3.786, 21.064], [4.374, 8.161, 21.068]]}}], "notes_on_the_results": {"notes": ["the search could add or remove atoms at the chemical potentials given, as if from a reservoir, and the interface energy includes what that gained; had the two crystals been their only source, with pure elements left over, the same cells would give 1.56 J/m², or less if those elements reacted in turn"]}, "run_times": ["structure search with the learned potential PET-MAD, 4 runs (179 to 296 atoms): 1,179 to 1,284 s each on 16 vCPUs (AMD EPYC, Intel Xeon).", "r²SCAN relaxation in our DFT code, 2 runs (266 to 296 atoms): 233 to 521 s each on 60 vCPUs (Intel Xeon).", "r²SCAN single point in our DFT code (296 atoms): 414 s on 60 vCPUs (AMD EPYC).", "r²SCAN single point in our DFT code, 2 runs (216 to 266 atoms): 187 to 436 s each on 60 vCPUs (AMD EPYC).", "r²SCAN relaxation in our DFT code, 2 runs (179 to 216 atoms): 312 to 406 s each on 16 vCPUs (AMD EPYC).", "r²SCAN single point in our DFT code (179 atoms): 260 s on 16 vCPUs (AMD EPYC)."]}